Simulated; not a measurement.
{"film": "amorphous InGaZnO₄", "defect": "one added F", "series": "Added F atoms in amorphous InGaZnO₄, from site to site", "method": "Plane-wave PAW DFT in our DFT code, at the one k-point (¼, ¼, ¼) and at the film's own fixed lattice. r²SCAN found the structures, with the middle of a smooth cutoff at 330 eV in the searches and then at 540 eV. HSE06, DD-PBE0 and HISS are single points at those structures, at 510 eV. DD-PBE0 has 1/ε∞ = 0.276 of exact exchange, by the film's calculated ε∞, and HISS is a double range-separated hybrid. An even number of electrons was relaxed without spin, and then tested for a lower magnetic state in r²SCAN, but not in the hybrids. \"HSE06, relaxed\" is no single point, but has each structure converged again in HSE06. At each charge DFT relaxed starting structures about the site. Where a first round of those gave a form of the wanted sort, with an even number of electrons, a learned potential proposed more. The lowest form of that sort was taken, which needn't be the lowest in the cell. Where hops were searched, it then settled, step by step, into any lower minimum that it reaches with its charge kept, either over less than 0.2 eV or, if that minimum is no hop away, by a way no higher than its lowest hop. The film wasn't annealed about it. Only the ion F⁻ was searched, between the film's atoms or in the place of an O that it pushes out. The first starts lay within about 3.5 Å of the chosen O, and were followed wherever they relaxed to. A formation energy has the Fermi level at the same method's conduction edge, counts F from ½F₂ at rest, and has Kumagai and Oba's correction for a charge's images. The edges are from a 2×2×2 mesh through Γ. Electrons that spread over more than a quarter of the atoms are the band's, and give no value. Atoms' charges and spins, lengths and harmonic wavenumbers are r²SCAN's, the last with all but the defect's own atoms held. A free energy adds the ideal gases, those atoms' modes and an O₂'s spin states, less the chosen O's three modes for each O of the film that those atoms include or replace, and no other change in the film's vibrations or edges. To see whether the glass itself had relaxed, each of r²SCAN's forms was undone and relaxed, which can miss a gain. A form one hop away wasn't, and may include one. It's the end of a hop that was recorded, and others may end lower. In, Ga and Zn count as bonded to O, F or N within 2.65, 2.35 and 2.5 Å, and to Cl within 0.35 more. Two anions are bonded within 2.1 Å, or 2.3 with Cl. A metal's count of O leaves out an added O₂. Its bond to O is broken or made if it passes that length by 0.15 Å on both sides. Coordinates are in Å from the middle of the defect's anions, or from the O that has most of a lone hole, as are a form's distances to the chosen site and to other forms. The film's change leaves out any atom that is added or taken out, with its bonds.", "film's_making": "The film is modelled by 8 cubic, periodic and stoichiometric cells of 168 atoms, with no surface and no hydrogen of their own. A learned potential cooled each from a melt, at 10 K/ps from 1,900 to 700 K, at no pressure. r²SCAN relaxed the cells to zero pressure, though a cube keeps a shear stress of about 1 GPa, and aged them: it put a vacancy (neutral, and +2) or a proton at each O, or a hydride beside each metal atom, relaxed, undid that and relaxed again, and kept any form that was over 0.04 eV lower with no O–O or metal–metal bond. A wider search can still find lower ones. A sputtered or ALD film isn't made so, and its structure may differ.", "known_errors": "At 30 sites of ten such defects in three compositions, r²SCAN's search was repeated with up to twice the starts and other random shakes. Of their 55 forms, 51 kept their energy within 0.05 eV. The other four differed by 0.3 to 0.5 eV (20 to 35% of r²SCAN's mean gap), two each way, so a search can miss a lower form. In cells four times as large, relaxed again in r²SCAN at the lower cutoff and with no new search, 55 formation energies moved by 0.13 eV, and 39 levels by 0.12 (root mean squares; both about 9% of that gap). Those of charged added O, of two holes and of two trapped electrons moved by up to 0.5. At the same structures, 16 r²SCAN levels differed in VASP by 0.04 eV, and 47 formation energies by 0.08 (root mean squares; 3 and 6% of that gap).", "lab_check": "No energy or level of this defect in an amorphous film was compared with a measurement, so those and their trends with composition are unchecked. In crystals, the enthalpies of making ZnF₂ and GaF₃ from their metals' oxides and F₂, with O₂ given off, were compared with measured ones, at 298 K and with r²SCAN's harmonic modes. HSE06's were 2.5% off (0.05 eV for each F; a root mean square), within our bar of 0.2 eV, r²SCAN's and DD-PBE0's 3%, and HISS's 6%. HSE06's gap of amorphous InGaZnO₄ is 21% under measured ones, and DD-PBE0's and HISS's are 8 to 9% over.", "cell": {"atoms": "In24 Ga24 Zn24 O96", "side_Å": 12.92, "film's_density_g/cm³": 5.84}, "site": "cell 3, site 145, an O that was chosen at random, apart from its cell's others, though its defect then led to a lower form of the cell", "cell's_gap_eV": {"r²SCAN": 1.3, "HSE06": 2.44, "DD-PBE0": 3.39, "HISS": 3.33, "HSE06, relaxed": 2.51}, "calculated_static_permittivity_in_the_correction": 13.1, "charges": [{"charge": "−1", "starting_structures": "54", "it_is": "a fluoride ion", "its_anions": [{"atom": "F", "its_metals_(and_how_many_O_each_has)": "Ga at 1.93 Å (4 O), In at 2.13 Å (5 O)", "Bader_charge_e": -0.77}], "from_the_chosen_site_Å": 5.93, "film's_change": {"furthest_move": "O by 2.53 Å", "move_over_0.5_Å": "1 O", "bonds_made": "1 In–O and 1 Ga–O"}, "atoms_within_3.5_Å_xyz": "F 0.00 0.00 0.00; Ga -0.30 -1.13 1.53; In -0.82 -1.29 -1.49; O -1.16 -2.39 0.34; O 0.38 0.13 2.71; Ga 0.37 1.96 2.23; O 1.62 2.36 0.99; O -2.04 -0.87 2.23; O 0.91 -2.52 1.79; O -3.10 -0.87 -1.15; O 0.88 -2.05 -2.67", "its_own_atoms'_wavenumbers_cm⁻¹": [395, 367, 120], "formation_energy_eV": {"r²SCAN": -3.51, "HSE06": -3.45, "DD-PBE0": -3.91, "HISS": -4.06, "HSE06, relaxed": -3.49}, "of_which_the_images'_correction_in_r²SCAN_eV": 0.1, "to_add_for_a_free_energy_eV": {"against": "1 bar of F₂", "100 °C": 0.32, "250 °C": 0.44}}], "notes": ["Adding this defect and undoing it lowered the cell by 0.29 eV in r²SCAN, so the search began again from the lower cell, in which the chosen O may have moved, and all values are counted from that."], "note_on_the_runs": "A run of rough relaxations has up to four, with the time of all and the steps of the longest.", "run_times": ["rough r²SCAN relaxations of a search, in our DFT code, 52 runs (168 to 169 atoms): 67 to 2,417 s each on 4 vCPUs (AMD EPYC, Intel Xeon).", "relaxations with a learned potential, and not DFT, 3 runs (169 atoms): 5 to 9 s each on one shared H100.", "r²SCAN relaxation and single point, in our DFT code, 4 runs (168 to 169 atoms): 176 to 216 s each on 8 vCPUs (AMD EPYC).", "single points in HSE06, DD-PBE0, HISS, with the search for lower states, in our DFT code, 2 runs (168 to 169 atoms): 45 to 46 s each on one H100.", "HSE06 relaxation and single point, in our DFT code, 2 runs (168 to 169 atoms): 25 to 32 s each on one H100.", "r²SCAN force constants by finite differences, in our DFT code, 2 runs (168 to 169 atoms): 161 to 187 s each on 8 vCPUs (AMD EPYC).", "the molecule F₂ in each method, with its modes, in our DFT code (2 atoms): 120 s on 8 vCPUs (AMD EPYC).", "single points in r²SCAN, HSE06, DD-PBE0, HISS, with the search for lower states, in our DFT code (168 atoms): 130 s on one H100.", "single points in HSE06, with the search for lower states, in our DFT code (168 atoms): 42 s on one H100."]}